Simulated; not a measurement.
{"material": "amorphous Al₇₁Mg₂₉ oxide", "family": "silicate glasses and oxynitrides", "design": {"base": "Al", "second": "Mg", "second_percent": 29, "third": null, "third_percent": 0, "fourth": null, "fourth_percent": 0, "nitrogen": 0}, "nominal_atomic_percent": {"Al": 30.15, "Mg": 12.31, "O": 57.54}, "method": "One cell of this glass, which learned potentials quenched from the melt and DFT then relaxed. One cell's values scatter about the glass's. Springs kept the hot anions from pairing. So fast a quench leaves more disorder than a real glass has, and the composition may really crystallise or unmix. VASP then calculated the cells in r²SCAN+rVV10 at one k-point, without spin. A cell counts as relaxed if no force is over 0.15 eV/Å. A learned potential proposes how the ions follow a strain or a field, and directions in which it slides are pinned. That can leave one cell's modulus a fifth too high. The moduli are Voigt's averages, an upper bound. Neighbours are counted within 1.32 times the cation's usual distance to its three nearest anions, and their means are over the cations. The mean bond length averages each kind of bond's median. The formation energy is from the elements' crystals and molecules, whose runs had their own cutoff and k-meshes, with no correction. The electrons' responses are plain r²SCAN's. The spectrum is of independent electrons on a finer mesh, with the empty bands raised by HSE06's shift. Tauc's line is fitted where α is 30,000 to 200,000 per cm, and no gap is given where it ends well below the cells' lowest transitions. The index is at 633 nm, from ε∞ in a finite field, with that spectrum's dispersion.", "check_against_measurements": {"summary": "Against measurements on dense films and bulk glasses of oxides and oxynitrides, this method's mean error, and its root-mean-square error in a change, were: density 1% low and 5% (45 cases); Young's modulus 18% low and 21% (29 cases); index 1% high and 3% (34 cases); dielectric constant κ 3% low and 37% (76 cases); Tauc gap 13% low and 23% (31 cases, and 1 with no value). Over amorphous materials of all sorts, they were 1% high and 2% for 50 bond lengths, and 1% high and 13% for 53 coordination numbers. No formation energy or thermal conductivity was compared.", "properties": {"density": {"bar": "met", "least_change_taken_as_resolved": "12%"}, "Young's modulus": {"bar": "missed, with an error in a change of 21% (23% among films), against a bar of 11% and 64% for predicting no change", "least_change_taken_as_resolved": "26%"}, "refractive index": {"bar": "missed, with an error in a change of 4.1% among films, against a bar of 3.5% and 19% for predicting no change", "least_change_taken_as_resolved": "7%"}, "dielectric constant κ": {"bar": "missed, with an error in a change of 37% (45% among films), against a bar of 15% and 90% for predicting no change", "least_change_taken_as_resolved": "45%"}, "Tauc gap": {"bar": "missed, with an error in a change of 23%, against a bar of 9% and 39% for predicting no change", "least_change_taken_as_resolved": "26%"}, "mean bond length": {"bar": "missed, with an error in a change of 2.7% among films, against a bar of 2% and 22% for predicting no change", "least_change_taken_as_resolved": "4%"}, "mean coordination number": {"bar": "missed, with an error in a change of 13% (15% among films), against a bar of 10% and 69% for predicting no change", "least_change_taken_as_resolved": "17%"}}}, "atoms_in_the_cell": {"Al": 30, "Mg": 12, "O": 57}, "density_g_per_cm3": 3.131, "youngs_modulus_gpa": 144.785, "mean_coordination": 4.69, "mean_bond_length_angstrom": 1.876, "formation_energy_ev_per_atom": -3.135, "static_dielectric_constant": 9.078, "refractive_index": 1.677, "tauc_gap_ev": 4.881, "bulk_modulus_gpa": 110.341, "shear_modulus_gpa": 56.499, "electronic_dielectric_constant": 2.768, "hse06_gap_between_levels_at_gamma_ev": 4.948, "failures": [], "structure_from_the_learned_potential": {"cubic_cell_side_angstrom": 10.22, "positions_angstrom": {"Al": [[5.086, 4.077, 5.47], [2.405, 8.566, 5.323], [7.653, 7.555, 3.824], [4.065, 0.469, 9.936], [7.389, 2.849, 6.024], [2.29, 2.683, 8.225], [5.606, 7.814, 8.582], [5.546, 5.141, 8.158], [5.835, 8.79, 1.438], [1.284, 9.348, 0.814], [5.043, 7.148, 5.663], [10.045, 5.234, 3.97], [9.954, 3.484, 1.396], [1.827, 1.734, 1.94], [3.826, 1.252, 4.704], [8.259, 8.78, 9.781], [0.563, 7.711, 2.865], [5.418, 1.565, 2.218], [3.198, 3.76, 2.683], [2.158, 4.207, 5.404], [9.303, 3.143, 8.381], [8.281, 0.415, 7.221], [10.186, 6.261, 9.335], [9.066, 0.349, 2.108], [7.272, 3.895, 2.895], [0.023, 5.645, 6.786], [4.379, 3.397, 10.012], [9.662, 9.65, 4.858], [4.897, 2.332, 7.653], [1.909, 4.887, 0.511]], "Mg": [[3.2, 6.816, 2.864], [2.849, 6.411, 7.722], [8.579, 5.971, 1.408], [3.614, 9.605, 7.398], [3.305, 7.468, 0.101], [5.368, 5.798, 0.998], [0.354, 2.229, 5.893], [9.844, 1.098, 9.757], [7.246, 2.018, 10.197], [6.956, 0.026, 4.384], [0.453, 8.931, 7.707], [8.038, 7.284, 6.702]], "O": [[4.434, 6.489, 8.989], [4.592, 2.354, 5.878], [1.284, 6.166, 3.413], [2.206, 8.267, 7.057], [8.997, 3.118, 6.557], [1.557, 3.525, 1.928], [1.732, 5.528, 6.437], [6.266, 3.586, 7.194], [9.95, 7.142, 7.689], [9.845, 4.814, 8.306], [5.161, 0.19, 1.162], [6.494, 6.792, 4.831], [5.333, 1.858, 9.451], [3.406, 1.187, 8.258], [3.372, 5.249, 1.567], [4.336, 2.848, 1.603], [8.249, 8.658, 5.153], [6.742, 6.497, 7.957], [9.043, 4.169, 2.782], [3.641, 7.538, 4.632], [0.692, 3.785, 4.576], [9.198, 5.839, 5.428], [8.267, 0.13, 0.546], [8.252, 1.589, 8.498], [3.642, 4.338, 4.313], [2.528, 3.403, 9.917], [6.978, 8.854, 2.788], [5.772, 4.458, 9.875], [5.283, 0.871, 3.79], [3.997, 3.759, 8.174], [0.034, 9.283, 2.077], [8.862, 0.617, 3.813], [2.117, 2.815, 6.46], [8.198, 9.095, 8.028], [5.156, 8.409, 6.926], [4.66, 7.524, 1.618], [4.677, 5.552, 6.436], [4.07, 9.049, 9.292], [9.127, 6.938, 3.024], [0.066, 1.616, 1.61], [6.544, 8.333, 10.072], [6.974, 2.36, 2.008], [8.921, 3.097, 0.01], [2.466, 0.524, 0.808], [0.132, 5.149, 0.701], [9.952, 0.248, 6.4], [0.864, 8.681, 4.441], [1.818, 6.269, 9.492], [2.758, 1.914, 3.427], [1.975, 7.919, 1.571], [0.442, 9.53, 9.539], [3.096, 10.162, 5.524], [6.645, 3.669, 4.574], [9.05, 7.279, 0.036], [0.608, 2.197, 8.484], [6.841, 5.408, 2.148], [7.144, 1.079, 6.061]]}}, "structure_relaxed_by_dft": {"cubic_cell_side_angstrom": 10.221, "positions_angstrom": {"Al": [[5.09, 4.085, 5.47], [2.406, 8.567, 5.319], [7.657, 7.544, 3.826], [4.062, 0.468, 9.943], [7.392, 2.853, 6.022], [2.29, 2.68, 8.224], [5.617, 7.809, 8.587], [5.548, 5.136, 8.162], [5.83, 8.786, 1.45], [1.28, 9.349, 0.807], [5.042, 7.15, 5.662], [10.045, 5.244, 3.967], [9.961, 3.486, 1.401], [1.825, 1.727, 1.95], [3.828, 1.257, 4.712], [8.246, 8.779, 9.786], [0.565, 7.715, 2.857], [5.421, 1.559, 2.218], [3.195, 3.758, 2.682], [2.157, 4.209, 5.404], [9.304, 3.149, 8.385], [8.273, 0.412, 7.227], [10.191, 6.269, 9.338], [9.065, 0.346, 2.106], [7.274, 3.9, 2.896], [0.015, 5.656, 6.788], [4.383, 3.401, 10.021], [9.66, 9.648, 4.859], [4.901, 2.337, 7.651], [1.91, 4.883, 0.505]], "Mg": [[3.2, 6.813, 2.86], [2.858, 6.396, 7.721], [8.586, 5.971, 1.402], [3.616, 9.603, 7.401], [3.311, 7.465, 0.101], [5.385, 5.809, 0.988], [0.357, 2.234, 5.894], [9.842, 1.107, 9.761], [7.244, 2.036, 10.194], [6.95, 0.018, 4.392], [0.474, 8.932, 7.706], [8.034, 7.292, 6.71]], "O": [[4.439, 6.487, 8.996], [4.595, 2.363, 5.878], [1.287, 6.171, 3.402], [2.215, 8.257, 7.053], [9.001, 3.114, 6.558], [1.558, 3.519, 1.921], [1.723, 5.525, 6.446], [6.265, 3.598, 7.183], [9.948, 7.157, 7.691], [9.827, 4.827, 8.307], [5.166, 0.186, 1.16], [6.491, 6.791, 4.834], [5.334, 1.857, 9.451], [3.406, 1.186, 8.26], [3.375, 5.244, 1.556], [4.341, 2.845, 1.607], [8.25, 8.653, 5.154], [6.745, 6.49, 7.959], [9.044, 4.177, 2.781], [3.642, 7.538, 4.629], [0.688, 3.792, 4.577], [9.198, 5.85, 5.425], [8.264, 0.129, 0.544], [8.256, 1.589, 8.502], [3.645, 4.337, 4.309], [2.531, 3.402, 9.911], [6.981, 8.851, 2.793], [5.784, 4.455, 9.879], [5.282, 0.869, 3.792], [4.009, 3.768, 8.179], [0.026, 9.276, 2.065], [8.864, 0.613, 3.813], [2.117, 2.819, 6.463], [8.145, 9.096, 8.035], [5.16, 8.406, 6.931], [4.653, 7.521, 1.624], [4.668, 5.557, 6.438], [4.075, 9.049, 9.293], [9.132, 6.934, 3.023], [0.064, 1.611, 1.606], [6.54, 8.306, 10.093], [6.977, 2.361, 2.013], [8.925, 3.103, 0.015], [2.469, 0.52, 0.815], [0.136, 5.15, 0.698], [9.942, 0.237, 6.41], [0.869, 8.694, 4.43], [1.823, 6.269, 9.487], [2.755, 1.916, 3.436], [1.975, 7.921, 1.562], [0.444, 9.545, 9.529], [3.101, 10.161, 5.525], [6.647, 3.675, 4.571], [9.06, 7.289, 0.039], [0.608, 2.204, 8.486], [6.844, 5.418, 2.153], [7.143, 1.082, 6.062]]}}, "run_times": ["melt and quench on the learned potential PET-MAD-S 1.6 (with VASP's single points, to correct its pressure), 6 runs (99 to 101 atoms): 4,932 to 6,639 s each on 4 vCPUs (AMD EPYC, Intel Xeon).", "r²SCAN+rVV10 relaxation in VASP, 6 runs (99 to 101 atoms): 154 to 302 s each on 16 vCPUs (AMD EPYC, Intel Xeon).", "r²SCAN response to a field in VASP, 4 runs (99 to 101 atoms): 355 to 683 s each on 16 vCPUs (AMD EPYC, Intel Xeon).", "r²SCAN+rVV10 force constants in VASP, 4 runs (99 to 101 atoms): 404 to 866 s each on 16 vCPUs (AMD EPYC).", "r²SCAN+rVV10 elastic constants in VASP, 6 runs (99 to 101 atoms): 502 to 1,217 s each on 16 vCPUs (AMD EPYC).", "HSE06 levels in VASP, 4 runs (99 to 101 atoms): 83 to 135 s each on 16 vCPUs (AMD EPYC, Intel Xeon).", "r²SCAN optical spectrum in VASP, 4 runs (99 to 101 atoms): 319 to 398 s each on 16 vCPUs (AMD EPYC)."]}